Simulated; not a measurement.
{"formula": "LaFe5P3", "space_group": "Cmcm", "property": "electric field gradients and quadrupole couplings", "method": {"name": "r²SCAN", "program": "dft", "known_error": "In our tests on 74 crystals, none a known magnet or with a U, 83 quadrupole couplings lay typically 10% from the measured ones, but small ones can be far off, and in four salts with nearly degenerate d orbitals Fe's Mössbauer splittings were mostly 1.6 to 3 times too large."}, "notes": ["The gradients are for atoms at rest. Vzz is the tensor's principal value of largest size. A coupling is the size of eQVzz/h, for the isotope's tabulated quadrupole moment Q (Stone, IAEA, INDC(NDS)-0833, 2021). A site's number counts its element's sites in the structure's order.", "The gradients are those of the magnetic state, whose order, uneven filling of the orbitals or slight distortion can give a site a gradient or an asymmetry that the structure's symmetry forbids. Where it makes a site's atoms differ, the largest is given. An NQR line leaves out the hyperfine field of that order, which would split it.", "The remaining notes are on the crystal's structure and ground state.", "r²SCAN puts the magnetic metals Cr, Fe and Co too low in energy beside many of their compounds, so one that has been made can seem unstable, most of all where that element is among its competing phases.", "r²SCAN can give a metal moments that are too large, or that the real one lacks, and can choose the wrong order."], "caution": "The crystal's structure or ground state is in some doubt; see the notes after the results.", "values": {"sites": {"La": {"Vzz_1e21_V_per_m2": -2.68, "asymmetry": 0.15, "Vzz_axis": "along c", "isotope": "139La", "quadrupole_coupling_size_MHz": 13.4, "highest_NQR_line_MHz": 2.86}, "Fe1": {"Vzz_1e21_V_per_m2": -5.64, "asymmetry": 0.71}, "Fe2": {"Vzz_1e21_V_per_m2": -3.53, "asymmetry": 0.18}, "Fe3": {"Vzz_1e21_V_per_m2": 2.76, "asymmetry": 0.75}, "P1": {"Vzz_1e21_V_per_m2": 0.58, "asymmetry": 0.14}, "P2": {"Vzz_1e21_V_per_m2": -1.27, "asymmetry": 0.24}}}, "structure": {"cell": {"a": 3.723, "b": 11.959, "c": 11.649}, "sites": [["La", "4c", 0, 0.1542, 0.25], ["Fe", "4a", 0, 0, 0], ["Fe", "8f", 0, 0.191, 0.556], ["Fe", "8f", 0, 0.4365, 0.1445], ["P", "4c", 0, 0.8728, 0.25], ["P", "8f", 0, 0.3831, 0.5519]], "relaxed_in": "r²SCAN", "starting_structure": "a calculated one from the Open Quantum Materials Database"}, "ground_state": {"method": "r²SCAN", "program": "dft", "energy_above_hull_meV_per_atom": 25, "magnetic_order": "ferromagnetic"}, "notes_on_the_results": {"notes": ["At Fe1, Fe2, Fe3, P1 and P2, a coarser mesh of k-points may change the gradient by up to a quarter, or by 0.04 × 10²¹ V/m² where it is small.", "The remaining notes are on the crystal's structure and ground state.", "Learned potentials relaxed some other structures of this formula and put them higher, and DFT didn't calculate them, so one may still be lower."]}, "run_times": {"this_property": ["r²SCAN single point with electric field gradients, 2 runs (18 atoms, spin-polarised): 57 s (324 k-points) and 2.1 min (768 k-points) on 16 vCPUs (AMD EPYC)."]}}